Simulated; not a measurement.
{"formula": "CsTiSe2", "space_group": "C2/c", "property": "effective masses", "method": {"name": "r²SCAN+rVV10 without spin–orbit coupling or phonons, as the bare bands' conductivity masses, averaged over each edge's carriers at 300 K", "program": "The DFT code and BoltzTraP2 26.3.1", "known_error": "We have no test on magnets or on bands as narrow as its holes', whose masses depend strongly on the functional, and whose real carriers often hop as small polarons."}, "notes": ["A carrier's mass is the harmonic mean over directions.", "The distance to the next band is the least at one k-point, among the states within 0.1 eV of the edge.", "The moments are held in their order, which a real crystal may have lost at 300 K. Another order, even of nearly the same energy, can halve or double a heavy mass.", "Values are capped at 50 mₑ. A heavier mass is only rough, and the interpolation's noise can make it far too light.", "The remaining notes are on the crystal's structure and ground state.", "Without a U, the gap in r²SCAN+rVV10 of a compound with moments on an open d shell can be several times too narrow.", "r²SCAN+rVV10 can choose the wrong magnetic order, or give one to a crystal that really has none."], "caution": "Some of these results are doubtful; see the notes after them.", "structure": {"cell": {"a": 7.704, "b": 12.7, "c": 6.104, "beta": 112.9}, "sites": [["Cs", "4e", 0, 0.1485, 0.25], ["Ti", "4e", 0, 0.5033, 0.25], ["Se", "8f", 0.1954, 0.395, 0.1026]], "relaxed_in": "r²SCAN+rVV10", "starting_structure": "a calculated one from the Open Quantum Materials Database"}, "values": {"electron_mass_mₑ": 1.9, "electron_masses_by_direction_mₑ": {"along c": 0.62, "along b": "over 50", "normal to the bc plane": "over 50"}, "electron_density_of_states_mass_mₑ": 5.8, "effective_density_of_conduction_states_at_300_K_per_cm3": 3.5e+20, "distance_to_the_next_conduction_band_of_its_spin_eV": 0.14, "hole_mass_mₑ": 6.6, "hole_masses_by_direction_mₑ": {"along c": 2.2, "along b": "over 50", "normal to the bc plane": "over 50"}, "hole_density_of_states_mass_mₑ": 13, "effective_density_of_valence_states_at_300_K_per_cm3": 1.2e+21, "distance_to_the_next_valence_band_of_its_spin_eV": 0.0}, "ground_state": {"method": "r²SCAN+rVV10", "program": "dft", "energy_above_hull_meV_per_atom": 12, "magnetic_order": "antiferromagnetic", "kind_of_order_is_decided_in_this_method": false}, "notes_on_the_results": {"notes": ["Electrons: 0.62 mₑ along c, 170 along b and 510 normal to the bc plane, with a harmonic mean of 1.86. Their density-of-states mass, with all bands and valleys, is 5.81 mₑ. At the edge's own wavevector, the next band of its spin lies 0.18 eV higher. Among the states within 0.1 eV of the edge, that vertical distance falls to about 0.14 eV.", "Holes: 2.24 mₑ along c, over 240 along b and over 240 normal to the bc plane, with a harmonic mean of 6.61. Their density-of-states mass, with all bands and valleys, is 13.0 mₑ. At the edge's own wavevector, the next band of its spin lies 0.13 eV lower. Among the states within 0.1 eV of the edge, that vertical distance falls to zero.", "The gap of these bands, 0.90 eV, is well under HSE06's, 1.90, but HSE06 can overstate the gaps of such compounds, so either may be the nearer.", "The magnetic cell is twice as large as the crystal's primitive cell. That folds the bands, so the next band can be the same one, brought from another wavevector.", "The remaining notes are on the crystal's structure and ground state.", "The magnetic order is undecided, since the lowest states are too close to rank with confidence."]}, "run_times": {"this_property": ["r²SCAN+rVV10 single point with band energies, 6 runs (16 atoms, 80 k-points, spin-polarised): from 42 s (bands at 1 k-point) to 2.9 min (bands at 320 k-points) on 16 vCPUs (Intel Xeon), summing to 10 min.", "BoltzTraP2, band interpolation and Boltzmann transport (16 atoms, 12 bands, 589 irreducible k-points): 8 s on 4 vCPUs (AMD EPYC).", "Together these used 2.7 vCPU-hours."]}}